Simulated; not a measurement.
{"formula": "CuMnSb2Se5", "space_group": "Cmc2_1", "property": "orbital make-up of the electronic states", "method": {"name": "r²SCAN+rVV10, with Löwdin's projections of the states", "program": "our DFT code", "known_error": "In our tests on 61 crystals, our DFT code and VASP agreed within 0.05 eV on a centre and 1 point on a share nine times in ten, but another choice of orbitals often changes a share by 10 to 60% of itself, and typically moves a centre by 0.1 eV, or by 0.3 for an early metal's d and 0.7 for a metal's p."}, "notes": ["Our DFT code projects the states on free atoms' orbitals, made orthogonal by Löwdin's method, and our own script averages over energy, so counts and shares are approximate.", "A shell's centre is the mean energy of the middle 80% of its filled states, over all its element's atoms, and its marks are the means around their 10% and 90% points. Its count includes its share of the bonds, so a formally empty shell has one too.", "Energies are from the Fermi level, and states are counted down to −12 eV, or −17 for Sb 5s, Sb 5p and Se 4p. A shell may have gaps between its marks, so its centre is a mean and needn't be a level. Weight in a distant band can pull a mark far out, and the centre too.", "Densities of states are of both spins, and are converged to about 5%, except beside narrow peaks and in dips. Those at the Fermi level are averaged over about 0.1 eV, so beside a steep edge they take in its tail.", "The rest of the states lies in shells that aren't named, such as most elements' outer s, or in no orbital, as between the atoms. Most metals' empty p shells aren't projected on, so their neighbours' counts and shares take in part of that weight.", "These states are calculated without spin–orbit coupling, which would split Sb 5p and Se 4p.", "The remaining notes are on the crystal's structure and ground state.", "A non-collinear magnetic order, of which none was calculated, may be lower.", "Without a U, r²SCAN+rVV10 can turn an insulating sulfide or selenide with moments into a metal, as r²SCAN did GaV₄S₈ in our tests, though most such metals had no gap in HSE06 either.", "r²SCAN+rVV10 can give a metal moments that are too large, or that the real one lacks, and can choose the wrong order."], "caution": "The crystal's structure or ground state is in some doubt; see the notes after the results.", "structure": {"cell": {"a": 3.833, "b": 18.411, "c": 12.168}, "sites": [["Cu", "4a", 0, 0.0863, 0], ["Mn", "4a", 0, 0.2972, 0.4602], ["Sb", "4a", 0, 0.3539, 0.801], ["Sb", "4a", 0, 0.4145, 0.1974], ["Se", "4a", 0, 0.0127, 0.1674], ["Se", "4a", 0, 0.1485, 0.453], ["Se", "4a", 0, 0.2098, 0.8141], ["Se", "4a", 0, 0.1995, 0.0986], ["Se", "4a", 0, 0.4546, 0.4038]], "relaxed_in": "r²SCAN+rVV10", "starting_structure": "a calculated one from the Alexandria database"}, "values": {"filled_shells": {"Cu 3d": {"electrons_per_atom": 9.7, "centre_eV": -2.44, "lower_mark_eV": -3.8, "upper_mark_eV": -1.0}, "Mn 3d": {"electrons_per_atom": 5.3, "centre_eV": -3.29, "lower_mark_eV": -4.5, "upper_mark_eV": -1.5}, "Sb 5s": {"electrons_per_atom": 1.9, "centre_eV": -8.88, "lower_mark_eV": -13.4, "upper_mark_eV": -2.6}, "Sb 5p": {"electrons_per_atom": 2.5, "centre_eV": null, "lower_mark_eV": null, "upper_mark_eV": -1.5}, "Se 4p": {"electrons_per_atom": 4.6, "centre_eV": -3.11, "lower_mark_eV": -5.8, "upper_mark_eV": -0.8}}, "states_at_the_fermi_level_per_eV_per_atom": 0.33, "mean_states_per_eV_per_atom_in_ranges_from_the_fermi_level": {"−1.5 to 0 eV": 0.57, "−0.3 to 0 eV": 0.37, "0 to 0.3 eV": 0.22, "0 to 1.5 eV": 0.16}, "shares_at_the_fermi_level_percent": {"Se 4p": 64, "Cu 3d": 17, "Mn 3d": 11, "Sb 5p": 3, "Sb 5s": 1, "the rest": 4}, "states_at_the_fermi_level_per_eV_per_atom_of_its_element": {"Cu 3d": 0.51, "Mn 3d": 0.33, "Sb 5s": 0.014, "Sb 5p": 0.049, "Se 4p": 0.38}}, "ground_state": {"method": "r²SCAN+rVV10", "program": "our DFT code", "energy_above_hull_meV_per_atom": 49, "magnetic_order": "ferromagnetic"}, "notes_on_the_results": {"notes": ["Part of Sb 5p lies far down, among the s bands, which pull its lower mark down to −11.1 eV, and can pull its centre too, which comes out at −4.23 eV, so neither is given as a value.", "Within 1.5 eV of the Fermi level the density of states, per eV and atom and averaged over about 0.1 eV, is highest (0.94) at the lower end of that range. Within 1.5 eV of the Fermi level it is lowest (0.007) at +0.85 eV.", "The remaining notes are on the crystal's structure and ground state.", "The crystal's relaxation moved far from the starting structure."]}, "run_times": {"this_property": ["Our DFT code, r²SCAN+rVV10 single point with density of states (18 atoms, 300 k-points, 1,944-point k-mesh for the density of states, spin-polarised): 13 min on 16 vCPUs (AMD EPYC)."]}}